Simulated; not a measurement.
{"formula": "BaRhSb", "space_group": "P2_1/c", "property": "optical response and colour of a metal", "method": {"name": "r²SCAN+rVV10", "program": "dft", "known_error": "In our tests on 21 metals, its reflectance near 633 nm missed the measured one by 4 percentage points in the median, but by 19 to 28 in copper, TiN and AuAl₂, and in an earlier test by 38 in VN."}, "notes": ["The spectrum is that of independent particles, without local fields or spin–orbit coupling. The free electrons' damping isn't calculated, but taken as 0.1 eV. The transitions between bands are smeared by 0.1 eV, and their lifetimes, which would smooth peaks and dips, are left out.", "A reflectance is a flat surface's at normal incidence, and the colour is that of its mirror reflection in daylight. They and ε are means over polarisations. The film is free-standing and has that mean ε, and the sunlight is AM1.5G. The sphere is far smaller than the wavelength, and a value for a range is a mean over photon energy.", "The lowest plasmon is taken as the first energy at which ε₁ rises through zero with an ε₂ under 2, or under 5 if that zero is sharp. The strongest peak of energy loss can lie far higher. Over 8 eV ε₁ often grazes zero, so the plasmon can be many eV wide, and another zero could have counted. Its energy hasn't been tested against measurement."], "caution": "The crystal's structure or ground state is in some doubt; see the notes after the results.", "values": {"unscreened_plasma_energy_of_free_electrons_eV": 1.6, "least_unscreened_plasma_energy_over_polarisations_eV": 1.38, "polarisation_of_plasmon_and_onset": "in the direction in which the crystal conducts best", "lowest_plasmon_eV": 11.59, "interband_onset_eV": null, "reflectance_percent": {"450 nm": 39, "550 nm": 44, "633 nm": 45, "650 nm": 45}, "permittivity_at_633_nm": {"ε1": 2.8, "ε2": 14}, "interband_ε2": {"0.5 eV": 32, "0.75 eV": 29, "1 eV": 26, "1.25 eV": 22, "1.5 eV": 18, "2 eV": 14, "3 eV": 9.3, "5 eV": 5.8}, "colour_CIELAB": {"L*": 72, "a*": -1, "b*": 5, "C*": 5}, "sunlight_absorbed_by_an_opaque_piece_percent": 53, "daylight_through_a_10_nm_film_percent": 35, "width_of_hyperbolic_range_eV": 0.0, "absorption_of_a_small_sphere_in_water_um2_per_um3": {"400 to 700 nm": 20, "700 to 1350 nm": 6.5}, "mean_interband_ε2_from_800_to_2500_nm": 25}, "structure": {"cell": {"a": 6.761, "b": 6.975, "c": 8.377, "beta": 121.75}, "sites": [["Ba", "4e", 0.2071, 0.1383, 0.4117], ["Rh", "4e", 0.386, 0.6049, 0.3269], ["Sb", "4e", 0.2778, 0.6355, 0.5785]], "relaxed_in": "r²SCAN+rVV10", "starting_structure": "a guess, made by putting other elements into another crystal's structure, and relaxing or resizing it with learned potentials"}, "ground_state": {"method": "r²SCAN+rVV10", "program": "dft", "energy_above_hull_meV_per_atom": 0, "magnetic_order": "none"}, "notes_on_the_results": {"notes": ["The free electrons' plasma energy is 1.60 eV (1.7 along b, 1.7 at 10° from a and 1.4 nearly perpendicular to the ab plane). The plasmon is given for light polarised in the direction in which the crystal conducts best. That polarisation's ε₁ first rises through zero at 0.26 eV, but with an ε₂ of 40 that is too damped to count as a plasmon. The lowest zero that is sharp, or has little loss, is the plasmon at 11.59 eV.", "Up to 8 eV, the mean ε₂ of the transitions between bands has a local peak of 32 at 0.6 eV. For light polarised in the direction in which the crystal conducts best, the ε₂ of the transitions between bands is already over 1 at 0.3 eV, the lowest energy that is looked at, so no onset is given. A clear window, in which it stays under 1 just above the plasmon, is looked for only where the plasmon lies under 5 eV.", "At 633 nm, by axis, ε is −1.9 + 14i at 15° from c, 3.7 + 15i along b and 6.6 + 12i at 47° from a. Depending on the polarisation, the reflectance runs from 39 to 51%, a contrast of 12 points.", "The absorption of a small sphere of it in water has no strong, clear peak between 0.5 and 5 eV, but rises to 59 μm² per μm³ by 5 eV. The sphere's plasmon needs ε₁ near −3.5 and a small ε₂.", "From 4.33 eV to 6.19 eV, ε₁ is negative for one polarisation and positive for another, and that is the widest of several such stretches. But to count as hyperbolic it has to be larger in size than ε₂ in both, and no such range is 0.05 eV wide. Within that stretch it comes nearest at 5.28 eV, where ε is −0.56 + 5.5i at 28° from a and 1.7 + 5.5i at 60° from c.", "The remaining notes are on the crystal's structure and ground state.", "Learned potentials relaxed some other structures of this formula and put them higher, and DFT didn't calculate them, so one may still be lower."]}, "run_times": {"this_property": ["r²SCAN+rVV10 single point with independent-particle optics (12 atoms, 192 k-points, 96-point k-mesh for the optics, 217 bands, k·p interpolation between the k-points): 1.9 min on 16 vCPUs (Intel Xeon)."]}}